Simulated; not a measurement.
{"formula": "Ba4IrAg", "space_group": "C2/c", "property": "orbital make-up of the electronic states", "method": {"name": "r²SCAN, with Löwdin's projections of the states", "program": "our DFT code", "known_error": "In our tests on 61 crystals, our DFT code and VASP agreed within 0.05 eV on a centre and 1 point on a share nine times in ten, but another choice of orbitals often changes a share by 10 to 60% of itself, and typically moves a centre by 0.1 eV, or by 0.3 for an early metal's d and 0.7 for a metal's p."}, "notes": ["Our DFT code projects the states on free atoms' orbitals, made orthogonal by Löwdin's method, and our own script averages over energy, so counts and shares are approximate.", "A shell's centre is the mean energy of the middle 80% of its filled states, over all its element's atoms, and its marks are the means around their 10% and 90% points. Its count includes its share of the bonds, so a formally empty shell has one too.", "Energies are from the Fermi level, and states are counted down to −12 eV, or −17 for Ba 5p. A shell may have gaps between its marks, so its centre is a mean and needn't be a level. Weight in a distant band can pull a mark far out, and the centre too.", "Densities of states are of both spins, and are converged to about 5%, except beside narrow peaks and in dips. Those at the Fermi level are averaged over about 0.1 eV, so beside a steep edge they take in its tail.", "The rest of the states lies in shells that aren't named, such as most elements' outer s, or in no orbital, as between the atoms. Most metals' empty p shells aren't projected on, so their neighbours' counts and shares take in part of that weight.", "The empty d shell of Ba is projected on for the shares, and not for the counts.", "The d shell of Ba is wide enough to take in part of the neighbours' states, so its weight at the Fermi level can be too high.", "These states are calculated without spin–orbit coupling, which would split Ba 5p and Ir 5d."], "values": {"filled_shells": {"Ba 5p": {"electrons_per_atom": 6.0, "centre_eV": -14.23, "lower_mark_eV": -14.6, "upper_mark_eV": -13.9}, "Ir 5d": {"electrons_per_atom": 8.8, "centre_eV": -1.79, "lower_mark_eV": -2.1, "upper_mark_eV": -1.5}, "Ag 4d": {"electrons_per_atom": 9.9, "centre_eV": -5.03, "lower_mark_eV": -5.1, "upper_mark_eV": -5.0}}, "states_at_the_fermi_level_per_eV_per_atom": 0.39, "mean_states_per_eV_per_atom_in_ranges_from_the_fermi_level": {"−1.5 to 0 eV": 0.48, "−0.3 to 0 eV": 0.52, "0 to 0.3 eV": 0.69, "0 to 1.5 eV": 1.0}, "shares_at_the_fermi_level_percent": {"Ba 5d": 68, "Ir 5d": 5, "the rest": 27}, "states_at_the_fermi_level_per_eV_per_atom_of_its_element": {"Ba 5d": 0.39, "Ir 5d": 0.11, "Ag 4d": 0.01}}, "structure": {"cell": {"a": 17.268, "b": 7.829, "c": 7.864, "beta": 113.46}, "sites": [["Ba", "8f", 0.1271, 0.0351, 0.0703], ["Ba", "8f", 0.139, 0.4644, 0.6529], ["Ir", "4c", 0.25, 0.25, 0], ["Ag", "4e", 0, 0.2596, 0.25]], "relaxed_in": "r²SCAN", "starting_structure": "a calculated one from the Alexandria database"}, "ground_state": {"method": "r²SCAN", "program": "our DFT code", "energy_above_hull_meV_per_atom": 57, "magnetic_order": "none"}, "notes_on_the_results": {"notes": ["Within 1.5 eV of the Fermi level the density of states, per eV and atom and averaged over about 0.1 eV, is highest (1.60) at the lower end of that range. Unaveraged, it is under 0.002, as in a gap or a very light band, from about −1.46 to −0.96 eV."]}, "run_times": {"this_property": ["Our DFT code, r²SCAN single point with density of states, 2 runs (12 atoms, 5×5×5 k-mesh, 900-point k-mesh for the density of states): 2.5 to 2.8 min each on 16 vCPUs (Intel Xeon).", "Of these, the runs added for the analysis of the shells (methods run: r²SCAN) used 40 vCPU-minutes.", "Of these, the runs added for the analysis of the Fermi level (methods run: r²SCAN) used 44 vCPU-minutes.", "A calculation may also rest on runs that weren't added for it."]}}